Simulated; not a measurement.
{"material": "amorphous Bi₆₃Nb₂₅Al₁₂ oxide", "family": "optical oxide films and glasses", "design": {"base": "Bi", "second": "Nb", "second_percent": 25, "third": "Al", "third_percent": 12, "fourth": null, "fourth_percent": 0}, "nominal_atomic_percent": {"Al": 4.36, "Bi": 22.91, "Nb": 9.09, "O": 63.64}, "method": "One cell of this glass, which learned potentials quenched from the melt and DFT then relaxed. One cell's values scatter about the glass's. Springs kept the hot anions from pairing. So fast a quench leaves more disorder than a real glass has, and the composition may really crystallise or unmix. VASP then calculated the cells in r²SCAN+rVV10 at one k-point, without spin. A cell counts as relaxed if no force is over 0.15 eV/Å. A learned potential proposes how the ions follow a strain or a field, and directions in which it slides are pinned. That can leave one cell's modulus a fifth too high. The moduli are Voigt's averages, an upper bound. Neighbours are counted within 1.32 times the cation's usual distance to its three nearest anions, and their means are over the cations. The mean bond length averages each kind of bond's median. The formation energy is from the elements' crystals and molecules, whose runs had their own cutoff and k-meshes, with no correction. The electrons' responses are plain r²SCAN's. ε∞ and the Born charges are from our DFT code, by perturbation theory on a 3×3×3 mesh, and the ions' part of κ from its r²SCAN+rVV10 forces at one k-point. For the charges and the ions' part, our DFT code first relaxed each cell's atoms and volume again, in r²SCAN+rVV10. ε∞, the other values and any relaxed structure shown are of the cells as VASP had relaxed them. The spectrum is VASP's, of independent electrons on a 2×2×2 mesh, with the empty bands raised by HSE06's shift. Tauc's line is fitted where α is 30,000 to 200,000 per cm, and no gap is given where it ends well below the cells' lowest transitions. The index is at 633 nm, from our DFT code's ε∞, with that spectrum's dispersion.", "check_against_measurements": {"summary": "Against measurements on dense films and bulk glasses of oxides and oxynitrides, this method's mean error, and its root-mean-square error in a change, were: density 1% low and 5% (45 cases); Young's modulus 18% low and 21% (29 cases); index 1% high and 3% (34 cases); dielectric constant κ 3% low and 37% (76 cases); Tauc gap 13% low and 23% (31 cases, and 1 with no value). Over amorphous materials of all sorts, they were 1% high and 2% for 50 bond lengths, and 1% high and 13% for 53 coordination numbers. No formation energy or thermal conductivity was compared. Those cases had ε∞, the Born charges and the forces from VASP, so the index and κ with our DFT code's haven't been compared with measurements.", "properties": {"density": {"bar": "met", "least_change_taken_as_resolved": "12%"}, "Young's modulus": {"bar": "missed, with an error in a change of 21% (23% among films), against a bar of 11% and 64% for predicting no change", "least_change_taken_as_resolved": "26%"}, "refractive index": {"bar": "missed, with an error in a change of 4.1% among films, against a bar of 3.5% and 19% for predicting no change", "least_change_taken_as_resolved": "7%"}, "dielectric constant κ": {"bar": "missed, with an error in a change of 37% (45% among films), against a bar of 15% and 90% for predicting no change", "least_change_taken_as_resolved": "57%"}, "Tauc gap": {"bar": "missed, with an error in a change of 23%, against a bar of 9% and 39% for predicting no change", "least_change_taken_as_resolved": "26%"}, "mean bond length": {"bar": "missed, with an error in a change of 2.7% among films, against a bar of 2% and 22% for predicting no change", "least_change_taken_as_resolved": "4%"}, "mean coordination number": {"bar": "missed, with an error in a change of 13% (15% among films), against a bar of 10% and 69% for predicting no change", "least_change_taken_as_resolved": "17%"}}}, "atoms_in_the_cell": {"Al": 4, "Bi": 23, "Nb": 9, "O": 63}, "density_g_per_cm3": 7.118, "youngs_modulus_gpa": 67.501, "mean_coordination": 5.361, "mean_bond_length_angstrom": 2.182, "formation_energy_ev_per_atom": -2.033, "static_dielectric_constant": 34.303, "refractive_index": 2.291, "tauc_gap_ev": 3.789, "bulk_modulus_gpa": 45.962, "shear_modulus_gpa": 26.888, "electronic_dielectric_constant": 4.928, "hse06_gap_between_levels_at_gamma_ev": 3.921, "failures": [], "structure_from_the_learned_potential": {"cubic_cell_side_angstrom": 11.701, "positions_angstrom": {"Al": [[7.299, 8.445, 4.694], [8.973, 6.057, 4.299], [1.852, 0.622, 1.845], [0.033, 7.32, 4.166]], "Bi": [[4.606, 10.5, 3.272], [9.624, 11.377, 4.686], [5.324, 11.32, 11.224], [11.026, 3.246, 5.922], [8.888, 5.49, 7.846], [1.309, 6.052, 6.821], [4.971, 4.736, 6.818], [3.801, 0.424, 6.994], [0.186, 7.427, 10.017], [11.272, 10.048, 1.485], [0.196, 0.079, 7.967], [8.838, 10.102, 9.683], [1.268, 10.283, 4.724], [7.541, 2.791, 4.758], [2.356, 7.716, 1.438], [0.353, 3.684, 9.56], [5.622, 3.109, 9.993], [10.214, 3.275, 2.496], [6.327, 8.029, 8.06], [2.98, 3.808, 1.42], [5.456, 5.557, 3.499], [9.965, 7.003, 1.127], [10.416, 1.03, 11.316]], "Nb": [[8.598, 1.826, 7.957], [3.197, 9.481, 9.077], [3.981, 8.254, 5.623], [10.039, 8.4, 6.777], [9.093, 4.196, 11.17], [2.504, 1.295, 10.239], [6.664, 2.545, 1.286], [2.872, 2.547, 4.666], [7.417, 9.648, 1.525]], "O": [[7.385, 10.574, 11.448], [6.527, 5.897, 7.889], [10.949, 3.35, 11.558], [11.514, 11.672, 5.796], [0.423, 5.84, 4.966], [9.198, 3.258, 9.519], [10.467, 10.382, 10.937], [0.481, 1.14, 10.139], [4.176, 10.141, 5.625], [1.954, 1.984, 2.968], [1.085, 5.651, 9.63], [6.841, 2.376, 8.309], [2.407, 10.319, 7.602], [10.228, 6.868, 3.298], [3.262, 5.895, 1.843], [9.41, 5.049, 1.373], [2.787, 1.13, 0.434], [9.082, 0.482, 9.309], [2.633, 0.673, 5.23], [4.379, 2.541, 5.864], [0.524, 6.939, 0.544], [6.331, 1.008, 2.119], [11.367, 10.838, 3.434], [7.748, 7.958, 1.072], [6.722, 3.733, 2.794], [8.718, 2.591, 1.12], [4.333, 1.32, 9.625], [8.791, 3.395, 6.612], [4.912, 3.332, 0.716], [0.19, 0.384, 1.177], [6.378, 4.598, 5.3], [6.113, 8.218, 5.972], [2.695, 10.929, 10.203], [4.202, 8.407, 3.666], [8.674, 9.07, 5.576], [8.797, 7.709, 8.164], [6.917, 9.645, 3.45], [7.23, 4.176, 11.323], [5.042, 9.857, 9.55], [10.763, 1.914, 7.615], [2.384, 3.18, 10.337], [9.639, 5.862, 10.534], [6.558, 1.627, 11.14], [2.43, 10.822, 2.579], [2.195, 8.197, 9.974], [9.183, 10.305, 1.906], [1.681, 3.443, 5.685], [10.2, 9.933, 7.816], [2.184, 7.972, 5.79], [11.577, 7.423, 7.654], [9.447, 1.711, 3.894], [4.152, 8.069, 7.728], [9.379, 6.427, 5.97], [8.361, 0.7, 6.544], [11.289, 8.649, 5.266], [4.287, 6.175, 5.408], [11.267, 4.678, 7.42], [1.082, 8.169, 3.056], [3.841, 3.774, 3.443], [2.105, 1.242, 8.118], [7.465, 6.861, 3.925], [5.405, 9.907, 1.313], [9.062, 4.3, 4.059]]}}, "structure_relaxed_by_dft": {"cubic_cell_side_angstrom": 11.639, "positions_angstrom": {"Al": [[7.244, 8.402, 4.658], [8.927, 6.028, 4.275], [1.791, 0.663, 1.861], [0.044, 7.29, 4.146]], "Bi": [[4.596, 10.469, 3.238], [9.568, 11.288, 4.649], [5.283, 11.281, 11.146], [10.972, 3.199, 5.878], [8.856, 5.416, 7.827], [1.311, 5.991, 6.792], [4.94, 4.661, 6.77], [3.806, 0.438, 6.973], [0.168, 7.373, 9.979], [11.275, 9.997, 1.467], [0.195, 0.037, 7.938], [8.788, 9.989, 9.644], [1.293, 10.241, 4.707], [7.516, 2.768, 4.732], [2.399, 7.712, 1.43], [0.35, 3.646, 9.52], [5.563, 3.17, 9.959], [10.225, 3.249, 2.48], [6.292, 7.944, 8.044], [2.932, 3.773, 1.378], [5.405, 5.515, 3.442], [9.909, 7.01, 1.126], [10.305, 1.036, 11.241]], "Nb": [[8.535, 1.811, 7.921], [3.196, 9.403, 9.016], [3.947, 8.187, 5.567], [9.969, 8.346, 6.748], [9.06, 4.193, 11.142], [2.494, 1.28, 10.197], [6.638, 2.493, 1.272], [2.847, 2.547, 4.65], [7.366, 9.576, 1.496]], "O": [[7.375, 10.55, 11.415], [6.495, 5.802, 7.891], [10.92, 3.321, 11.538], [11.456, 11.631, 5.773], [0.402, 5.781, 4.919], [9.192, 3.21, 9.51], [10.454, 10.327, 10.867], [0.481, 1.149, 10.084], [4.152, 10.074, 5.586], [1.867, 2.029, 2.98], [1.128, 5.624, 9.559], [6.806, 2.491, 8.24], [2.375, 10.267, 7.573], [10.172, 6.859, 3.287], [3.3, 5.869, 1.797], [9.376, 5.031, 1.382], [2.768, 1.144, 0.472], [8.955, 0.448, 9.243], [2.632, 0.669, 5.176], [4.394, 2.503, 5.827], [0.535, 6.927, 0.566], [6.291, 0.941, 2.097], [11.322, 10.811, 3.412], [7.69, 7.893, 0.989], [6.696, 3.698, 2.762], [8.686, 2.566, 1.095], [4.319, 1.339, 9.545], [8.768, 3.398, 6.569], [4.891, 3.3, 0.696], [0.138, 0.449, 1.18], [6.369, 4.598, 5.258], [6.06, 8.132, 5.931], [2.735, 10.884, 10.168], [4.137, 8.355, 3.606], [8.601, 9.041, 5.553], [8.728, 7.679, 8.158], [6.842, 9.615, 3.434], [7.196, 4.193, 11.246], [5.051, 9.805, 9.456], [10.671, 1.883, 7.605], [2.395, 3.176, 10.346], [9.668, 5.843, 10.488], [6.537, 1.637, 11.058], [2.378, 10.794, 2.569], [2.201, 8.167, 9.973], [9.152, 10.157, 1.924], [1.711, 3.462, 5.726], [10.124, 9.904, 7.774], [2.146, 7.923, 5.755], [11.493, 7.371, 7.628], [9.418, 1.702, 3.863], [4.086, 8.001, 7.695], [9.304, 6.415, 5.952], [8.254, 0.725, 6.481], [11.211, 8.606, 5.246], [4.224, 6.113, 5.345], [11.199, 4.642, 7.4], [1.079, 8.165, 3.044], [3.831, 3.741, 3.421], [2.098, 1.266, 8.082], [7.431, 6.837, 3.867], [5.345, 9.806, 1.273], [9.06, 4.276, 4.051]]}}, "run_times": ["r²SCAN response to a field in our DFT code, 8 runs (99 atoms): 32 to 41 s each on one H100.", "r²SCAN+rVV10 relaxation in our DFT code, 4 runs (99 atoms): 82 to 229 s each on 8 vCPUs (AMD EPYC, Intel Xeon).", "r²SCAN+rVV10 force constants in our DFT code, along moves proposed by the learned potential PET-MAD-S 1.6, 4 runs (99 atoms): 179 to 493 s each on 8 vCPUs (AMD EPYC, Intel Xeon)."]}